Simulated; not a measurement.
{"formula": "Li2CdGeS4", "space_group": "Pmn2_1", "property": "formation and cohesive energy", "units": {"formation energy": "eV per atom", "cohesive energy": "eV per atom"}, "notes": ["The measured volume is a single paper's, mostly at room temperature, and other papers' can differ from it by 1 or 2%.", "These energies are for 0 K, without zero-point motion, and without spin–orbit coupling unless their method names it.", "The starting structure is a measured one from the Crystallography Open Database, with 16 atoms in the primitive cell.", "A method without structure_from relaxed the crystal itself. Its time sums all of its runs on this crystal, with any search of magnetic orders. A method with structure_from starts from that ground state, whose runs its time leaves out, and so does one with relaxed_again_from, which then relaxes the crystal by its own method. Runs on elements and free atoms, which many crystals share, are mostly left out too. Machines differ, so like runs' times can differ severalfold. K-points are counted before symmetry."], "calculated": {"the local density approximation": [{"method": "LDA", "program": "our DFT code", "notes": ["Its PAW files were made for PBE, and in tests two programs' LDA formation energies typically differed by 0.01 eV per atom, and by 0.02 in oxides."], "values": {"formation energy": -0.887}, "volume_above_measured_percent": -5.0, "vCPU_hours": 0.16, "longest_run": "Our DFT code, LDA single point with band energies (16 atoms, 36 k-points, bands at 55 k-points): 34 s on 4 vCPUs (Intel Xeon)"}], "GGAs": [{"method": "BLYP", "program": "our DFT code", "values": {"formation energy": -0.937}, "volume_above_measured_percent": 8.5, "vCPU_hours": 0.17, "longest_run": "Our DFT code, BLYP single point (16 atoms, 120 k-points): 39 s on 4 vCPUs (Intel Xeon)"}, {"method": "PBE", "program": "VASP 6.6.1", "values": {"formation energy": -0.866}, "volume_above_measured_percent": 3.6}, {"method": "PBE", "program": "our DFT code", "values": {"formation energy": -0.871}, "volume_above_measured_percent": 3.5, "vCPU_hours": 0.18, "longest_run": "Our DFT code, PBE single point (16 atoms, 120 k-points): 39 s on 4 vCPUs (Intel Xeon)"}, {"method": "PBEsol", "program": "our DFT code", "values": {"formation energy": -0.865}, "volume_above_measured_percent": -0.9, "vCPU_hours": 0.15, "longest_run": "Our DFT code, PBEsol single point (16 atoms, 36 k-points, spin-polarised): 33 s on 4 vCPUs (Intel Xeon)"}, {"method": "PBEsol", "program": "VASP 6.6.1", "values": {"formation energy": -0.861}, "volume_above_measured_percent": -0.9}, {"method": "revPBE", "program": "our DFT code", "values": {"formation energy": -0.835}, "volume_above_measured_percent": 7.3, "vCPU_hours": 0.2, "longest_run": "Our DFT code, revPBE relaxation (16 atoms, 36 k-points, 6 steps): 38 s on 4 vCPUs (Intel Xeon)"}, {"method": "RPBE", "program": "our DFT code", "values": {"formation energy": -0.836}, "volume_above_measured_percent": 8.3, "vCPU_hours": 0.19, "longest_run": "Our DFT code, RPBE relaxation (16 atoms, 36 k-points, 6 steps): 38 s on 4 vCPUs (Intel Xeon)"}], "GGAs with dispersion forces": [{"method": "BEEF-vdW", "program": "VASP 6.6.1", "values": {"formation energy": -0.906}, "volume_above_measured_percent": 4.0}, {"method": "optB86b-vdW", "program": "VASP 6.6.1", "values": {"formation energy": -0.903}, "volume_above_measured_percent": 0.5}, {"method": "optB88-vdW", "program": "VASP 6.6.1", "values": {"formation energy": -0.944}, "volume_above_measured_percent": 1.5}, {"method": "PBE+D3", "program": "our DFT code", "values": {"formation energy": -0.903}, "volume_above_measured_percent": -2.0, "vCPU_hours": 0.15, "longest_run": "Our DFT code, PBE+D3 single point (16 atoms, 120 k-points): 38 s on 4 vCPUs (Intel Xeon)"}, {"method": "rev-vdW-DF2", "program": "VASP 6.6.1", "values": {"formation energy": -0.905}, "volume_above_measured_percent": 0.8}, {"method": "revPBE+D3", "program": "our DFT code", "values": {"formation energy": -0.914}, "volume_above_measured_percent": -4.0, "vCPU_hours": 0.16, "longest_run": "Our DFT code, revPBE+D3 single point with band energies (16 atoms, 36 k-points, bands at 55 k-points): 36 s on 4 vCPUs (Intel Xeon)"}, {"method": "rVV10", "program": "VASP 6.6.1", "values": {"formation energy": -0.912}, "volume_above_measured_percent": 2.3}, {"method": "vdW-DF-cx", "program": "VASP 6.6.1", "values": {"formation energy": -0.879}, "volume_above_measured_percent": 0.4}, {"method": "vdW-DF2", "program": "VASP 6.6.1", "values": {"formation energy": -0.986}, "volume_above_measured_percent": 8.0}, {"method": "vdW-DF3-opt2", "program": "VASP 6.6.1", "values": {"formation energy": -0.904}, "volume_above_measured_percent": 0.1}], "meta-GGAs": [{"method": "LAK", "program": "VASP 6.6.1", "values": {"formation energy": -1.056}, "volume_above_measured_percent": 3.3}, {"method": "MS2", "program": "VASP 6.6.1", "values": {"formation energy": -0.949}, "volume_above_measured_percent": -0.1}, {"method": "r²SCAN", "program": "our DFT code", "values": {"formation energy": -1.003, "cohesive energy": 3.49}, "volume_above_measured_percent": 1.1, "vCPU_hours": 0.19, "longest_run": "Our DFT code, r²SCAN single point (16 atoms, 120 k-points): 45 s on 4 vCPUs (Intel Xeon)"}, {"method": "r²SCAN", "program": "VASP 6.6.1", "values": {"formation energy": -1.005, "cohesive energy": 3.48}, "volume_above_measured_percent": 1.1}, {"method": "r²SCAN+D3", "program": "our DFT code", "values": {"formation energy": -1.013}, "volume_above_measured_percent": -1.2, "vCPU_hours": 0.14, "longest_run": "Our DFT code, r²SCAN+D3 single point (16 atoms, 36 k-points, spin-polarised): 42 s on 4 vCPUs (Intel Xeon)"}, {"method": "r²SCAN+D4", "program": "our DFT code", "values": {"formation energy": -1.008}, "volume_above_measured_percent": -0.4, "vCPU_hours": 0.18, "longest_run": "Our DFT code, r²SCAN+D4 single point (16 atoms, 36 k-points, spin-polarised): 45 s on 4 vCPUs (Intel Xeon)"}, {"method": "r²SCAN+rVV10", "program": "our DFT code", "values": {"formation energy": -0.997, "cohesive energy": 3.61}, "volume_above_measured_percent": -0.5, "vCPU_hours": 0.15, "longest_run": "Our DFT code, r²SCAN+rVV10 single point with band energies (16 atoms, 36 k-points, bands at 55 k-points): 45 s on 4 vCPUs (Intel Xeon Platinum 8488C)"}, {"method": "SCAN", "program": "VASP 6.6.1", "values": {"formation energy": -0.999}, "volume_above_measured_percent": 0.4}], "hybrid functionals": [{"method": "B3LYP", "program": "our DFT code", "values": {"formation energy": -1.035}, "volume_above_measured_percent": 5.1, "vCPU_hours": 0.67, "longest_run": "Our DFT code, B3LYP relaxation (16 atoms, 3×3×3 k-mesh, 6 steps): 70 s on 16 vCPUs (Intel Xeon)"}, {"method": "HSE06", "program": "our DFT code", "values": {"formation energy": -0.97}, "volume_above_measured_percent": 1.2, "vCPU_hours": 0.44, "longest_run": "Our DFT code, r²SCAN single point (16 atoms, 120 k-points): 45 s on 4 vCPUs (Intel Xeon)"}, {"method": "HSE06", "program": "VASP 6.6.1", "values": {"formation energy": -0.963}, "volume_above_measured_percent": 1.5}, {"method": "HSE06+D3", "program": "our DFT code", "values": {"formation energy": -1.001}, "volume_above_measured_percent": -4.2, "vCPU_hours": 0.64, "longest_run": "Our DFT code, HSE06+D3 relaxation (16 atoms, 3×3×3 k-mesh, 5 steps): 84 s on 16 vCPUs (Intel Xeon)"}, {"method": "HSEsol", "program": "our DFT code", "values": {"formation energy": -0.97}, "volume_above_measured_percent": -1.6, "vCPU_hours": 2.3, "longest_run": "Our DFT code, HSEsol relaxation (16 atoms, 3×3×3 k-mesh, 4 steps): 5.8 min on 16 vCPUs (Intel Xeon)"}, {"method": "PBE0", "program": "our DFT code", "values": {"formation energy": -0.979}, "volume_above_measured_percent": 1.1, "vCPU_hours": 0.52, "longest_run": "Our DFT code, r²SCAN single point (16 atoms, 120 k-points): 45 s on 4 vCPUs (Intel Xeon)"}, {"method": "r²SCAN0", "program": "our DFT code", "values": {"formation energy": -1.062}, "volume_above_measured_percent": 0.0, "vCPU_hours": 0.86, "longest_run": "Our DFT code, r²SCAN0 relaxation (16 atoms, 3×3×3 k-mesh, 5 steps): 1.9 min on 16 vCPUs (Intel Xeon)"}, {"method": "r²SCANh", "program": "our DFT code", "values": {"formation energy": -1.028}, "volume_above_measured_percent": 0.7, "vCPU_hours": 0.5, "longest_run": "Our DFT code, r²SCAN single point (16 atoms, 120 k-points): 45 s on 4 vCPUs (Intel Xeon)"}]}, "without_a_value": [{"methods": ["AM05 in VASP"], "why": "It ran, and gave no value of this that we count. Its report says: Elemental S couldn't be calculated in AM05, so there is no formation energy."}, {"methods": ["r²SCAN in ABINIT"], "why": "It gave no result. The electrons did not reach self-consistency."}, {"methods": ["revTPSS in VASP"], "why": "Our set-up doesn't run it."}, {"methods": ["r²SCAN-L in VASP"], "why": "Our set-up doesn't run it."}, {"methods": ["OFR2 in VASP"], "why": "Our set-up doesn't run it."}]}